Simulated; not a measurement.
{"formula": "BPO4", "space_group": "P3_121", "property": "Seebeck coefficient against doping and temperature", "of": {"carriers": "electrons"}, "method": {"name": "Boltzmann equation at a constant relaxation time, on r²SCAN's bands with spin–orbit coupling", "program": "The DFT code and BoltzTraP2 26.3.1", "known_error": "In our only tests with gaps over 1 eV in r²SCAN, on three oxides and TiCoSb, whose gaps reach 2.2 eV, it fell short of all 14 measured coefficients, typically by a third. Our checks add no k-points between the lines that a note describes, so a value can occasionally be off by several times what they show, above all where many bands cross near an edge, as in a supercell."}, "notes": ["Each mass is that of one parabolic band with as many electrons and the same conductivity or Seebeck coefficient.", "The values without an axis are for grains of all orientations side by side.", "While one sign of carrier conducts, the coefficient depends on how the relaxation time changes with energy, and not on its length. The second set of values has scattering in proportion to the density of states, which in doped crystals missed measurements by more, nearly always falling short, and sometimes had the wrong sign.", "The highest power factor is sought among the dopings of 10¹⁷ to 10²¹ per cm³ that give the coefficient the carriers' own sign, and leave the Fermi level within 0.5 eV of the gap.", "Doping only moves the Fermi level in the static crystal's bands, which is crude at 10²¹ per cm³. Phonon drag and polarons are left out, and whether the crystal can be so doped or so heated isn't calculated.", "The remaining notes are on the crystal's structure and ground state.", "A real form can lie above another if it is made at high pressure or temperature. DFT can also misrank two forms, as r²SCAN puts rutile above anatase, and hcp Co above bcc.", "The gap in r²SCAN is typically 20 to 30% too narrow, by our tests."], "caution": "Some of these results are doubtful; see the notes after them.", "values": {"net_doping_per_cm3": [1e+18, 1e+19, 1e+20, 1e+21], "seebeck_coefficient_microvolt_per_K": {"300 K": [-416, -225, -75, null], "600 K": [-507, -311, -134, null], "900 K": [-560, -363, -177, null]}, "seebeck_coefficient_with_scattering_by_density_of_states_microvolt_per_K": {"300 K": [-372, -183, -49, null], "600 K": [-459, -264, -95, null], "900 K": [-510, -313, -132, null]}, "seebeck_coefficient_by_axis_microvolt_per_K": {"a": {"300 K": [-416, -225, -75, null], "600 K": [-507, -311, -134, null], "900 K": [-560, -363, -177, null]}, "c": {"300 K": [-416, -225, -75, null], "600 K": [-507, -311, -134, null], "900 K": [-559, -362, -176, null]}}, "conductivity_over_relaxation_time_1e18_per_ohm_m_s": {"300 K": [0.05, 0.5, 4.8, null], "600 K": [0.049, 0.49, 4.7, null], "900 K": [0.047, 0.47, 4.6, null]}, "conductivity_over_relaxation_time_by_axis_1e18_per_ohm_m_s": {"a": {"300 K": [0.05, 0.5, 4.8, null], "600 K": [0.048, 0.48, 4.7, null], "900 K": [0.047, 0.47, 4.5, null]}, "c": {"300 K": [0.051, 0.51, 4.9, null], "600 K": [0.05, 0.49, 4.8, null], "900 K": [0.048, 0.48, 4.6, null]}}, "fermi_level_above_the_conduction_band_bottom_eV": {"300 K": [-0.06, 0.01, 0.13, null], "600 K": [-0.17, -0.05, 0.12, null], "900 K": [-0.31, -0.13, 0.09, null]}, "conductivity_mass_in_electron_masses": {"300 K": [0.56, 0.56, 0.58, null], "600 K": [0.58, 0.58, 0.6, null], "900 K": [0.6, 0.6, 0.62, null]}, "seebeck_mass_in_electron_masses": {"300 K": [0.55, 0.55, 0.56, null], "600 K": [0.55, 0.56, 0.56, null], "900 K": [0.56, 0.56, 0.56, null]}, "highest_power_factor_over_relaxation_time_1e10_W_per_m_K2_s": {"300 K": 3.1, "600 K": 8.4, "900 K": 15}, "doping_at_that_power_factor_per_cm3": {"300 K": 4e+19, "600 K": 1e+20, "900 K": 2e+20}, "seebeck_coefficient_at_that_power_factor_microvolt_per_K": {"300 K": -130, "600 K": -136, "900 K": -139}, "gap_of_these_bands_eV": 8.07}, "structure": {"cell": {"a": 4.477, "c": 9.943}, "sites": [["B", "3a", 0.4661, 0, "1/3"], ["P", "3b", 0.4654, 0, "5/6"], ["O", "6c", 0.1232, 0.7183, 0.7764], ["O", "6c", 0.1358, 0.7293, 0.2812]], "relaxed_in": "r²SCAN", "starting_structure": "a measured one from the Crystallography Open Database"}, "ground_state": {"method": "r²SCAN", "program": "dft", "energy_above_hull_meV_per_atom": 27, "magnetic_order": "none"}, "notes_on_the_results": {"notes": ["The bands have a gap of 8.07 eV, against a gap of 8.07 eV without spin–orbit coupling.", "Within 0.3 eV of their bottom, the conduction bands have minima at Γ (one valley).", "The sums count the calculated bands' states within 1.2 eV of the band edges, with BoltzTraP2's limit on the Fermi function's argument (fd._FD_XMAX) set to 60. For the second set, our script finds the mean squared velocity at each energy in bins of 0.005 meV, on up to eight randomly shifted k-meshes.", "BoltzTraP2 interpolated the bands from 339 k-points that symmetry leaves distinct, and misses further points near the edges by about 1 meV. The crystal's lattice planes lie up to 9.9 Å apart, so each k-point near a band edge was put on a line of 12 across the zone, at right angles to those planes. As a check, the sums were repeated with lines of half as many, and with a Fourier series that is smoother from one line to the next, each time with other random shifts. That changes the given tables of Seebeck coefficients and conductivities by 5% or less, with a coefficient's size taken as at least 86 μV/K and at most 500.", "A null Seebeck coefficient at one doping is where the Fermi level would lie over 0.5 eV beyond the gap, which wasn't calculated.", "The remaining notes are on the crystal's structure and ground state.", "The crystal lies 27 meV per atom above another structure of this formula, a measured one (COD 1010299) in space group I-4."]}, "run_times": {"this_property": ["r²SCAN+SOC single point with band energies, 3 runs (18 atoms, 75 k-points): from 8 s (bands at 12 k-points) to 33 s (bands at 109 k-points) on 16 vCPUs (AMD EPYC), summing to 55 s.", "r²SCAN+SOC single point with band energies (18 atoms, 75 k-points, bands at 233 k-points): 2.0 min on 16 vCPUs (Intel Xeon).", "BoltzTraP2, band interpolation and Boltzmann transport, 3 runs (18 atoms, 24 bands): from 48 s to 51 s (both of those: 339 irreducible k-points) on 4 vCPUs (AMD EPYC), summing to 2.5 min.", "BoltzTraP2, band interpolation and search for valleys (18 atoms, 24 bands, 112 irreducible k-points): 4 s on 4 vCPUs (AMD EPYC).", "Together these used 57 vCPU-minutes."]}}